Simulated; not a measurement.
{"formula": "K2TiSnO4", "space_group": "Pmmn", "property": "electric field gradients and quadrupole couplings", "method": {"name": "r²SCAN", "program": "dft", "known_error": "In our tests on 74 crystals, 83 quadrupole couplings of various elements lay typically 10% from the measured ones, and within 25% four times in five, though small ones can be far off."}, "notes": ["The gradients are for atoms at rest. Vzz is the tensor's principal value of largest size. A coupling is the size of eQVzz/h, for the isotope's tabulated quadrupole moment Q (Stone, IAEA, INDC(NDS)-0833, 2021). A site's number counts its element's sites in the structure's order.", "Spin–orbit coupling is left out, which can move the gradients at and beside Sn. In our tests it moved some heavy elements' by next to nothing, and Bi's in Bi₂Se₃ by over half.", "The remaining notes are on the crystal's structure and ground state.", "The gap in r²SCAN is typically 20 to 30% too narrow, by our tests."], "caution": "Some of these results are doubtful; see the notes after them.", "structure": {"origin_choice": 2, "cell": {"a": 5.865, "b": 7.889, "c": 6.126}, "sites": [["K", "4e", 0.25, 0.5131, 0.2407], ["Ti", "2a", 0.25, 0.25, 0.6462], ["Sn", "2b", 0.25, 0.75, 0.7705], ["O", "4e", 0.25, 0.0555, 0.7976], ["O", "4f", 0.5028, 0.25, 0.4662]], "relaxed_in": "r²SCAN", "starting_structure": "a calculated one from the Alexandria database"}, "values": {"sites": {"K": {"Vzz_1e21_V_per_m2": 1.7, "asymmetry": 0.13, "isotope": "39K", "quadrupole_coupling_size_MHz": 2.48, "highest_NQR_line_MHz": 1.24}, "Ti": {"Vzz_1e21_V_per_m2": -4.85, "asymmetry": 0.17, "Vzz_axis": "along b", "isotope": "49Ti", "quadrupole_coupling_size_MHz": 28.9, "highest_NQR_line_MHz": 6.18}, "Sn": {"Vzz_1e21_V_per_m2": -27.2, "asymmetry": 0.41}, "O1": {"Vzz_1e21_V_per_m2": 2.38, "asymmetry": 0.99, "isotope": "17O", "quadrupole_coupling_size_MHz": 1.47, "highest_NQR_line_MHz": 0.391}, "O2": {"Vzz_1e21_V_per_m2": 5.31, "asymmetry": 0.31, "isotope": "17O", "quadrupole_coupling_size_MHz": 3.29, "highest_NQR_line_MHz": 0.968}}}, "ground_state": {"method": "r²SCAN", "program": "dft", "energy_above_hull_meV_per_atom": 52, "magnetic_order": "none"}, "notes_on_the_results": {"notes": ["Where the asymmetry is near 1, Vzz's sign and axis say little."]}, "run_times": {"this_property": ["r²SCAN single point with electric field gradients (16 atoms, 144 k-points): 12 s on 4 vCPUs (AMD EPYC)."]}}